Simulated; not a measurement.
{"step": "CCCHCHCC* → CCHCHCC* + C*", "face": "NiAl(110)", "about": "Part of a network of reactions for the thermal atomic layer deposition of NiAl on itself. The slab was cut from the crystal at rev-vdW-DF2's lattice (a = 2.881 Å), and is 6.2 Å thick, with its lowest 50% of atoms held and Al and Ni outermost. In rev-vdW-DF2 it had the lowest surface energy of 8 endings of 5 low-index faces that aren't polar, each in its smallest cell, at chemical potentials midway between those of the film's equilibria with its two neighbouring solids. In rev-vdW-DF2's tests of this slab with Cl, CO and an adatom, a finer k-mesh than the energies' moved an energy of adsorption by up to 0.02 eV (1.2%), a wider cell (where the site was the same) by 0.01 eV (1.1%), and more held layers by 0.04 eV (2.9%), where the percentages are of those energies' mean size.", "method": "Plane-wave PAW DFT in our DFT code. rev-vdW-DF2 made the structures and vibrations, from starts that learned potentials proposed, and r²SCAN+rVV10, optB88-vdW and RPBE are single points on those structures. optB88-vdW is close kin to rev-vdW-DF2, so their agreement shows little, and RPBE has no dispersion, so it binds large fragments too weakly. A star marks what is adsorbed. Each fragment is alone in its cell on a clean face, where a film that grows is crowded and rough. Energies are electronic, with no zero-point energy unless they say so. The slab is Al32Ni32, with its lowest 32 atoms held, in a cell of 0.94 nm² by 22.5 Å, with a dipole correction. Its k-mesh is 2×2 shifted for structures and 3×3 for energies, which are extrapolated from a Gaussian smearing of 0.2 eV. Each energy had a search for lower electronic states. rev-vdW-DF2's also tested for a magnet, and the other methods have spin only where it found one. Wavenumbers are with the slab held still, so by the reduced mass the stretch of a bond to one of its atoms is too low, by up to about half where that atom is much the lighter. Reactants and products are each at their lowest found, and apart, from runs that aren't among those timed here. Atoms count as bonded within 1.22 times the sum of their covalent radii plus 0.1 Å, and hollows of different stacking aren't told apart.", "search": "The learned potential PET-MAD began 18 scans and 40 guesses with the bonds half made, and refined the lowest, which it also tried at 24 other places. Another learned potential climbed from 32 copies of the lowest tops. DFT tried 4 of the lowest paths, and a lower one may exist. Moves between sites and conformers are taken to be faster than the step. One calculator jumped between all these structures, which is the likely cause of any warning on its trajectory's energy.", "known_errors": ["Against 15 barriers of small molecules on Ru, Rh, Ir and NiAl, derived from measurements (three are those of functionals that match molecular beams, one of them RPBE), the mean absolute error was 0.41 eV (46% of the mean size) in rev-vdW-DF2, 0.50 (55%) in r²SCAN+rVV10, 0.35 (39%) in optB88-vdW and 0.16 (18%) in RPBE. On average rev-vdW-DF2 put the 7 from the gas 0.56 eV (77%) too low, the 5 splittings on the surface 0.29 eV (31%) too low and the 3 recombinations 0.28 eV (22%) too high. In rev-vdW-DF2, 29 differences between them of over 0.2 eV (0.87 on average) were 58% off, and 86% had the right sign. So rev-vdW-DF2 missed our pass mark (0.2 eV and 25%, with differences under 50% off and 85% right in sign). RPBE met it. Trends between faces are barely tested. No measured case had a halogen, a precursor or a large ligand, or was on Mo or a silicide.", "A random 162 steps were searched again on PET-MAD alone, about three times as hard and from another seed. In rev-vdW-DF2 its top was over 0.1 eV lower (about 14% of a typical barrier) in 24, and that much higher in 11. Only 10 of the lower ones were converged saddles that lead to the products, and those were at most 0.5 eV lower.", "As a test of the program alone, VASP made r²SCAN+rVV10 single points on the same structures for 1099 steps of smaller fragments without spin. Its barriers differed from our DFT code's by a mean 0.004 eV (0.6% of their mean size), and by at most 0.03."], "outcome": "The top is a saddle that was converged on DFT's forces, with a negative curvature along its mode. DFT relaxations from its two sides gave the structures before and after it. Those could stop at 0.05 eV/Å, so either may be a shelf and no true minimum.", "top_above_the_reactants_eV": {"rev-vdW-DF2": 1.82, "r²SCAN+rVV10": 1.88, "optB88-vdW": 1.79, "RPBE": 1.89, "range": "0.10 eV, 5% of their mean size (0.09 eV without RPBE)"}, "reaction_energy_eV": {"rev-vdW-DF2": 0.53, "r²SCAN+rVV10": 0.49, "optB88-vdW": 0.48, "RPBE": 0.55, "range": "0.07 eV, 14% of their mean size (0.05 eV without RPBE)", "signs": "agree"}, "rates": {"about": "By transition-state theory, at kT/h over the highest in free energy of the top and the two sides, with no tunnelling, diffusion or count of equivalent paths. Where two fragments meet, a constant is per site, and is to be multiplied by both coverages. The adsorbate's atoms vibrate harmonically on a rigid slab, with imaginary modes and those under 50 cm⁻¹ raised to that, which understates the entropy of what is loosely bound.", "°C": [200, 300, 400], "forward": {"rev-vdW-DF2_zero_point_change_to_the_top_eV": -0.03, "rev-vdW-DF2_prefactor_over_the_top_at_300_°C_per_s": "3.4e+12", "log10_rate_constant_per_s": {"rev-vdW-DF2": [-6.6, -3.2, -0.9], "r²SCAN+rVV10": [-7.2, -3.7, -1.3], "optB88-vdW": [-6.3, -3.0, -0.7], "RPBE": [-7.3, -3.8, -1.4], "range": [1.0, 0.8, 0.7], "range_without_RPBE": [0.9, 0.7, 0.6]}}, "backward": {"rev-vdW-DF2_zero_point_change_to_the_top_eV": -0.04, "rev-vdW-DF2_prefactor_over_the_top_at_300_°C_per_s": "6.3e+12", "log10_rate_constant_per_s": {"rev-vdW-DF2": [-0.5, 1.8, 3.5], "r²SCAN+rVV10": [-1.5, 1.0, 2.8], "optB88-vdW": [-0.8, 1.6, 3.3], "RPBE": [-1.1, 1.4, 3.1], "range": [1.0, 0.8, 0.7], "range_without_RPBE": [1.0, 0.8, 0.7]}}}, "in_rev-vdW-DF2": {"apart": {"CCCHCHCC*": "C to 2 Al and 2 Ni (×2); C to 1 Al and 1 Ni (×2)", "C*": "C to 3 Al and 2 Ni", "CCHCHCC*": "C to 1 Al and 2 Ni; C to 1 Al; C to 2 Al and 2 Ni"}, "along_the_path": {"before": {"eV_against_the_top_on_the_structures_mesh": -1.57, "parting_C1–C2_Å": 1.32, "bonded": "C to 1 Al and 2 Ni (×2); C to 1 Ni (×2)"}, "top": {"eV_against_the_top_on_the_structures_mesh": 0.0, "parting_C1–C2_Å": 2.16, "bonded": "C to 3 Al and 2 Ni; C to 2 Al and 1 Ni; C to 1 Ni; C to 1 Al and 2 Ni"}, "after": {"eV_against_the_top_on_the_structures_mesh": -0.16, "parting_C1–C2_Å": 2.68, "bonded": "C to 3 Al and 2 Ni; C to 2 Al and 1 Ni; C to 1 Ni; C to 1 Al and 2 Ni"}}, "at_the_top": {"bonds_to_the_slab_Å": {"C1–Ni(s)": [1.82, 1.84], "C1–Al(s)": [2.04, 2.12, 2.42], "C2–Ni(s)": [1.99], "C2–Al(s)": [2.03, 2.05], "C7–Ni(s)": [2.04], "C8–Ni(s)": [1.88, 2.08], "C8–Al(s)": [2.16]}, "own_bonds_Å": {"C2–C3": 1.43, "C3–H4": 1.1, "C3–C5": 1.4, "C5–H6": 1.09, "C5–C7": 1.41, "C7–C8": 1.31}, "bader_charge_e": -3.65, "bader_charges_e": {"C1": -1.53, "C2": -1.17, "C3": 0.01, "H4": 0.04, "C5": 0.03, "H6": 0.05, "C7": -0.35, "C8": -0.73}, "work_function_eV": {"clean": 4.89, "with_it": 4.43}, "d_band_centre_of_the_bonded_atoms_when_clean_eV": -1.53, "largest_move_of_a_slab_atom_Å": 0.43, "wavenumbers_cm-1": "149i 108 206 239 261 301 332 363 409 464 473 491 687 719 738 893 922 1105 1179 1355 1386 1667 3002 3044", "structure_Å": "C1 0.00 0.00 0.45; C2 -1.94 -0.54 1.24; C3 -2.09 -1.17 2.52; H4 -1.85 -0.59 3.42; C5 -2.66 -2.42 2.74; H6 -2.86 -2.72 3.77; C7 -3.05 -3.33 1.74; C8 -3.63 -4.40 1.23; Al(s) -0.08 0.09 -1.97; Al(s) 1.67 -1.12 0.08; Al(s) -1.72 1.23 0.27; Ni(s) -0.89 -1.50 -0.16; Ni(s) 0.93 1.50 -0.01; Al(s) -3.41 -1.05 -0.09; Ni(s) -2.37 -3.53 -0.18; Al(s) -5.11 -3.38 0.03; Ni(s) -4.15 -5.73 0.01"}}, "run_times": ["a search for a fragment's poses with the learned potential PET-MAD (72 atoms): 500 s on 16 vCPUs (AMD EPYC).", "a search for a step's saddles with the learned potential PET-MAD (72 atoms): 733 s on 16 vCPUs (AMD EPYC).", "rev-vdW-DF2 search for a saddle and its ends in our DFT code, with the learned potential PET-MAD choosing the steps, 2 runs (72 atoms): 406 to 457 s each on 16 vCPUs (AMD EPYC).", "rev-vdW-DF2 relaxation of a slab in our DFT code (64 atoms): 23 s on 16 vCPUs (AMD EPYC).", "rev-vdW-DF2 single point on a slab in our DFT code, with a search for lower electronic states, 3 runs (64 to 72 atoms): 11 to 175 s each on 16 vCPUs (AMD EPYC).", "r²SCAN+rVV10 single point on a slab in our DFT code, with a search for lower electronic states, 2 runs (64 to 72 atoms): 71 to 88 s each on 16 vCPUs (AMD EPYC).", "optB88-vdW single point on a slab in our DFT code, with a search for lower electronic states, 2 runs (64 to 72 atoms): 18 to 23 s each on 16 vCPUs (AMD EPYC).", "RPBE single point on a slab in our DFT code, with a search for lower electronic states, 2 runs (64 to 72 atoms): 17 to 19 s each on 16 vCPUs (AMD EPYC).", "searches for saddles and their ends with a learned potential, and not DFT (72 atoms): 19 s on one shared H100.", "rev-vdW-DF2 force constants of an adsorbate by finite differences in our DFT code, 2 runs (72 atoms): 333 to 362 s each on 16 vCPUs (AMD EPYC)."]}